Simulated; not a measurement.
{"material": "Zr₂Cu on GaAs(110)", "family": "metallic compounds on III–V and II–VI semiconductors", "design": {"semiconductor": "GaAs", "face": "(110)", "contact": "Zr2Cu"}, "name": "Zr₂Cu on GaAs(110)", "semiconductor": "GaAs", "semiconductor_face": "(110)", "contact": "Zr2Cu", "contact_structure": "relaxed from COD 1524981", "contact_space_group": "I4/mmm", "spin": "none, so any magnetic order is left out", "terminating_element": null, "segregated_element": null, "method": "Periodic cells of alternating semiconductor and contact, each with two interfaces and its own orientation of the contact, which takes the strain. The learned potential PET-MAD chose each cell's endings and arrangement. Our DFT code then relaxed all but the semiconductor's middle in r²SCAN (PAW, 480 eV). A barrier joins r²SCAN's Fermi level to the bulk's HSE06 band edges through the electrostatic potential in that middle, with spin–orbit coupling in the valence edge. It and the interface energy are means of the cell's two interfaces. The interface energy is against the bulk semiconductor and the strained contact, whose strain energy is the learned potential's, at the chemical potentials given, which are in the middle of any range that is left free, and against the pure element for any added atoms. That with no reservoir has each cell at the potentials that favour it least, of those that the two crystals allow. A relaxation has settled once its forces are under 0.12 eV/Å and the next step promises under 0.03 eV, or once they are under 0.35 eV/Å and two steps have gained under 0.03 eV.", "check_against_measurements": {"summary": "This method failed its comparison with measurements on such contacts. Against 47 published barriers of cleanly laid contacts on III–V crystals, nearly all pure metals and two on an antimony-covered face, it was 0.30 eV off (root mean square), and 0.19 eV too low on average. The difference between two contacts on one crystal was 0.22 eV off, which is worse than the 0.17 eV of predicting none, though the difference between two semiconductors under one metal did beat that. These compounds, the ordered alloys and interface energies are unchecked. So these values are this method's, and aren't known to be a real contact's.", "properties": {}}, "notes": ["arsenic's chemical potential is against its layers as r²SCAN relaxed them, which lie much further apart than in grey arsenic", "every interface is clean and at 0 K; the search lets the outer 3 to 4 Å of each crystal mix, which for a reactive metal can take up most or all of the contact, as that may be only 11 Å thick", "the search is short and can miss the lowest arrangement, and the barriers have no image lowering or band bending", "the k-mesh is shifted to leave out the zone's centre, so states at a band's very edge aren't sampled; a negative barrier means that the Fermi level lies in the band, and its size is rough", "VASP supplied the band edges' small steps from the k-mesh to the true extrema, and the spin–orbit shift"], "caution": "Some of these results are doubtful; see the notes after them.", "electron_barrier_eV": 0.44, "hole_barrier_eV": 0.79, "hse06_band_gap_eV": 1.23, "interface_energy_J_per_m2": -0.58, "interface_energy_with_no_reservoir_J_per_m2": -0.38, "values_are": "means over the cells", "cells_without_a_result": 0, "barrier_standard_error_eV": 0.1, "barrier_standard_error_is": "from the difference between a cell's two interfaces", "chemical_potentials_against_the_elements_eV": {"Ga": -0.45, "As": -0.45, "Zr": -0.1, "Cu": -0.2}, "cells": [{"contact_face": "(101)", "contact_strains_percent": [-0.3, -2.6], "area_angstrom2": 90.9, "formula": "As57Cu20Ga54Zr52", "electron_barrier_eV": 0.54, "hole_barrier_eV": 0.68, "interface_energy_J_per_m2": -0.65, "rough_electron_barriers_at_the_semiconductors_upper_and_lower_faces_from_the_field_in_its_middle_eV": [0.67, 0.42], "depth_of_the_deepest_atom_whose_bonding_differs_from_the_bulks_angstrom": 3.8, "k_mesh": [4, 4, 1], "largest_force_eV_per_angstrom": 0.03, "relaxation_settled": true, "thickest_mixed_layer_angstrom": 4.4, "contact_atoms": 72, "contact_atoms_over_3.6_angstrom_from_the_semiconductors": 30, "structure_from_the_learned_potential": {"lattice_angstrom": [[8.019, 5.671, 0.0], [-8.019, 5.671, 0.0], [0.104, 3.55, 42.313]], "species": ["Zr", "Zr", "Zr", "Zr", "Zr", "Cu", "Cu", "Cu", "Cu", "Cu", "As", "Zr", "Zr", "As", "Zr", "Zr", "As", "Zr", "Zr", "As", "Zr", "Zr", "Ga", "Zr", "As", "Ga", "Ga", "Zr", "Ga", "Ga", "Zr", "As", "Ga", "As", "As", "As", "As", "As", "As", "Ga", "As", "Ga", "Ga", "Ga", "Ga", "Ga", "Ga", "Ga", "As", "As", "As", "As", "Ga", "As", "Ga", "As", "Ga", "As", "Ga", "As", "Ga", "As", "Ga", "As", "Ga", "As", "Ga", "As", "Ga", "As", "Ga", "As", "Ga", "As", "Ga", "As", "Ga", "As", "Ga", "As", "Ga", "As", "Ga", "As", "Ga", "As", "Ga", "As", "Ga", "As", "Ga", "As", "Ga", "As", "Ga", "As", "Ga", "As", "Ga", "As", "Ga", "As", "Ga", "As", "Ga", "As", "Ga", "As", "As", "As", "As", "Ga", "Ga", "Ga", "Ga", "As", "As", "Ga", "Ga", "Ga", "Ga", "As", "As", "Zr", "Zr", "Zr", "As", "As", "Zr", "Ga", "Zr", "Ga", "As", "Ga", "Zr", "As", "Zr", "Zr", "Zr", "Zr", "As", "Zr", "Ga", "Cu", "Cu", "Cu", "Cu", "Cu", "Zr", "Zr", "Zr", "Zr", "Zr", "Zr", "Zr", "Zr", "Zr", "Zr", "Cu", "Cu", "Cu", "Cu", "Cu", "Zr", "Zr", "Zr", "Zr", "Zr", "Zr", "Zr", "Zr", "Zr", "Zr", "Cu", "Cu", "Cu", "Cu", "Cu", "Zr", "Zr", "Zr", "Zr", "Zr"], "cartesian_positions_angstrom": [[-0.532, 8.748, -18.762], [2.614, 8.914, -18.566], [1.286, 3.184, -18.524], [-3.615, 8.638, -18.159], [-2.188, 3.168, -17.916], [5.749, 5.309, -17.662], [-0.218, 5.195, -17.487], [-4.089, 5.347, -17.293], [3.786, 7.018, -16.968], [2.649, 4.786, -16.894], [-0.087, 1.766, -16.798], [0.827, 10.562, -16.654], [1.005, 7.364, -16.384], [-1.582, 9.111, -16.272], [-5.404, 7.311, -15.877], [-2.074, 6.392, -15.833], [-2.103, 3.688, -15.194], [5.876, 6.571, -15.258], [0.583, 3.988, -15.047], [2.922, 6.151, -14.818], [-4.682, 3.997, -14.82], [4.324, 3.747, -14.487], [0.473, 0.749, -14.061], [-0.242, 9.221, -14.04], [-3.85, 6.593, -13.802], [0.272, 6.57, -13.676], [6.039, 5.349, -12.82], [-1.758, 2.703, -12.66], [1.992, 2.625, -12.707], [-2.043, 7.864, -12.442], [3.7, 6.668, -12.304], [0.2, 4.504, -12.234], [1.552, 8.386, -12.039], [-4.128, 3.852, -12.12], [0.294, 10.538, -11.879], [4.063, 4.019, -11.723], [-5.946, 7.228, -10.223], [-2.041, 6.919, -10.141], [6.005, 7.243, -10.104], [-4.107, 5.538, -10.161], [1.939, 7.063, -9.942], [-0.008, 5.584, -10.004], [0.044, 11.604, -9.76], [4.092, 5.65, -9.764], [-1.983, 8.413, -8.107], [2.037, 2.795, -8.079], [-2.052, 2.862, -8.002], [2.023, 8.542, -7.974], [-4.033, 4.288, -8.046], [0.015, 4.189, -8.019], [-0.01, 9.909, -8.014], [4.046, 4.173, -7.915], [-4.01, 5.671, -6.015], [2.005, 7.088, -6.015], [0.0, 0.0, -6.015], [-2.005, 7.088, -6.015], [0.0, 5.671, -6.015], [-2.005, 1.418, -6.015], [4.01, 5.671, -6.015], [2.005, 1.418, -6.015], [-2.005, 8.506, -4.01], [-4.01, 4.253, -4.01], [2.005, 2.835, -4.01], [0.0, 9.924, -4.01], [2.005, 8.506, -4.01], [0.0, 4.253, -4.01], [-2.005, 2.835, -4.01], [4.01, 4.253, -4.01], [-8.019, 5.671, -2.005], [-2.005, 7.088, -2.005], [4.01, 5.671, -2.005], [2.005, 1.418, -2.005], [-4.01, 5.671, -2.005], [2.005, 7.088, -2.005], [0.0, 5.671, -2.005], [6.015, 7.088, -2.005], [2.005, 2.835, 0.0], [0.0, 9.924, 0.0], [-2.005, 2.835, 0.0], [4.01, 4.253, 0.0], [-2.005, 8.506, 0.0], [-4.01, 4.253, 0.0], [2.005, 8.506, 0.0], [0.0, 4.253, 0.0], [4.01, 5.671, 2.005], [-6.015, 7.088, 2.005], [0.0, 5.671, 2.005], [-2.005, 1.418, 2.005], [0.0, 0.0, 2.005], [-2.005, 7.088, 2.005], [-4.01, 5.671, 2.005], [2.005, 7.088, 2.005], [-2.005, 2.835, 4.01], [4.01, 4.253, 4.01], [2.005, 8.506, 4.01], [0.0, 4.253, 4.01], [2.005, 2.835, 4.01], [0.0, 9.924, 4.01], [-2.005, 8.506, 4.01], [-4.01, 4.253, 4.01], [0.0, 5.671, 6.015], [-2.005, 1.418, 6.015], [-4.01, 5.671, 6.015], [2.005, 7.088, 6.015], [4.01, 5.671, 6.015], [-6.015, 7.088, 6.015], [0.0, 0.0, 6.015], [-2.005, 7.088, 6.015], [-0.004, 4.079, 7.866], [4.053, 4.167, 7.991], [-4.007, 4.274, 8.027], [1.925, 8.64, 7.949], [-2.08, 2.817, 7.999], [-1.911, 8.513, 8.044], [2.054, 2.726, 8.058], [-0.03, 10.118, 8.254], [2.031, 6.822, 9.592], [-0.071, 5.488, 9.761], [-6.255, 6.732, 9.819], [-3.951, 5.666, 10.064], [4.418, 5.413, 10.061], [-1.908, 7.136, 10.187], [-2.127, 2.086, 10.402], [7.312, 5.464, 10.952], [0.368, 3.035, 11.232], [3.364, 7.896, 11.566], [3.138, 2.757, 11.603], [1.044, 9.38, 11.979], [0.349, 6.828, 12.046], [2.429, 5.118, 12.122], [-5.78, 6.002, 12.421], [4.981, 5.155, 12.702], [-3.515, 4.662, 12.791], [-0.996, 4.678, 13.129], [-2.682, 7.445, 12.958], [0.002, 1.281, 13.434], [-2.424, 2.232, 13.602], [-0.703, 10.018, 14.09], [1.697, 3.278, 14.09], [2.542, 9.215, 14.458], [0.186, 7.487, 14.603], [2.874, 6.173, 14.67], [4.539, 3.75, 14.921], [-4.275, 6.316, 14.896], [-2.661, 4.51, 15.171], [-0.207, 5.271, 15.383], [-6.698, 6.003, 15.372], [5.728, 5.925, 15.674], [-0.482, 2.344, 16.241], [-1.916, 7.75, 16.457], [4.318, 7.979, 16.694], [2.902, 2.263, 16.739], [1.261, 7.844, 16.997], [1.283, 4.688, 17.555], [4.501, 4.708, 17.661], [-1.996, 4.782, 17.651], [-0.327, 10.427, 17.491], [-5.191, 4.866, 17.475], [0.995, 1.325, 18.447], [-3.416, 6.901, 18.705], [6.14, 6.868, 18.457], [-0.481, 6.702, 18.771], [2.966, 6.635, 18.87], [1.284, 8.904, 19.863], [-3.651, 3.249, 19.72], [-1.859, 8.829, 19.778], [-0.438, 3.217, 19.716], [2.896, 3.239, 19.813], [1.221, 5.695, 20.706], [4.604, 5.68, 20.84], [-2.024, 5.69, 20.84], [7.656, 5.694, 20.618], [-5.255, 5.837, 20.606], [1.161, 2.307, 21.715], [-3.449, 7.719, 21.935], [-2.128, 2.304, 21.882], [-0.521, 7.595, 22.077], [3.044, 7.59, 21.825], [1.296, 9.831, 22.848], [-3.749, 4.218, 22.838], [-1.95, 9.709, 23.024], [-0.384, 4.232, 22.904], [2.842, 4.2, 22.911]]}, "structure_relaxed_in_r2scan": {"lattice_angstrom": [[8.019, 5.671, 0.0], [-8.019, 5.671, 0.0], [0.063, 3.643, 42.3]], "species": ["Zr", "Zr", "Zr", "Zr", "Zr", "Cu", "Cu", "Cu", "Cu", "Cu", "As", "Zr", "Zr", "As", "Zr", "Zr", "As", "Zr", "Zr", "As", "Zr", "Zr", "Ga", "Zr", "As", "Ga", "Ga", "Zr", "Ga", "Ga", "Zr", "As", "Ga", "As", "As", "As", "As", "As", "As", "Ga", "As", "Ga", "Ga", "Ga", "Ga", "Ga", "Ga", "Ga", "As", "As", "As", "As", "Ga", "As", "Ga", "As", "Ga", "As", "Ga", "As", "Ga", "As", "Ga", "As", "Ga", "As", "Ga", "As", "Ga", "As", "Ga", "As", "Ga", "As", "Ga", "As", "Ga", "As", "Ga", "As", "Ga", "As", "Ga", "As", "Ga", "As", "Ga", "As", "Ga", "As", "Ga", "As", "Ga", "As", "Ga", "As", "Ga", "As", "Ga", "As", "Ga", "As", "Ga", "As", "Ga", "As", "Ga", "As", "As", "As", "As", "Ga", "Ga", "Ga", "Ga", "As", "As", "Ga", "Ga", "Ga", "Ga", "As", "As", "Zr", "Zr", "Zr", "As", "As", "Zr", "Ga", "Zr", "Ga", "As", "Ga", "Zr", "As", "Zr", "Zr", "Zr", "Zr", "As", "Zr", "Ga", "Cu", "Cu", "Cu", "Cu", "Cu", "Zr", "Zr", "Zr", "Zr", "Zr", "Zr", "Zr", "Zr", "Zr", "Zr", "Cu", "Cu", "Cu", "Cu", "Cu", "Zr", "Zr", "Zr", "Zr", "Zr", "Zr", "Zr", "Zr", "Zr", "Zr", "Cu", "Cu", "Cu", "Cu", "Cu", "Zr", "Zr", "Zr", "Zr", "Zr"], "cartesian_positions_angstrom": [[-0.527, 8.578, -18.708], [2.577, 8.786, -18.618], [1.325, 3.064, -18.621], [-3.604, 8.515, -18.22], [-2.216, 3.011, -17.978], [5.798, 5.201, -17.712], [-0.179, 5.082, -17.496], [-4.14, 5.272, -17.257], [3.746, 6.864, -17.071], [2.606, 4.616, -16.961], [-0.052, 1.721, -16.826], [0.825, 10.481, -16.629], [1.061, 7.271, -16.306], [-1.65, 9.053, -16.234], [-5.444, 7.222, -15.833], [-2.082, 6.286, -15.951], [-2.113, 3.597, -15.274], [5.889, 6.459, -15.329], [0.614, 3.919, -15.04], [3.005, 5.9, -14.929], [-4.67, 4.062, -14.733], [4.309, 3.566, -14.348], [0.456, 0.613, -14.019], [-0.271, 9.112, -14.009], [-3.786, 6.527, -13.808], [0.092, 6.432, -13.634], [5.971, 5.303, -12.836], [-1.842, 2.591, -12.78], [1.875, 2.52, -12.763], [-2.054, 7.792, -12.396], [3.506, 6.606, -12.449], [0.09, 4.397, -12.188], [1.497, 8.419, -11.94], [-4.14, 3.784, -12.048], [0.185, 10.484, -11.835], [3.993, 4.086, -11.65], [-5.94, 7.216, -10.241], [-2.052, 6.903, -10.096], [6.031, 7.28, -10.099], [-4.107, 5.51, -10.16], [1.958, 7.023, -9.929], [0.003, 5.557, -10.004], [0.035, 11.629, -9.73], [4.15, 5.716, -9.756], [-1.99, 8.423, -8.102], [2.04, 2.803, -8.092], [-2.042, 2.862, -8.006], [2.019, 8.539, -7.984], [-4.034, 4.281, -8.023], [0.014, 4.196, -7.994], [-0.008, 9.911, -8.001], [4.046, 4.194, -7.924], [-4.01, 5.671, -6.015], [2.005, 7.088, -6.015], [0.0, 0.0, -6.015], [-2.005, 7.088, -6.015], [0.0, 5.671, -6.015], [-2.005, 1.418, -6.015], [4.01, 5.671, -6.015], [2.005, 1.418, -6.015], [-2.005, 8.506, -4.01], [-4.01, 4.253, -4.01], [2.005, 2.835, -4.01], [0.0, 9.924, -4.01], [2.005, 8.506, -4.01], [0.0, 4.253, -4.01], [-2.005, 2.835, -4.01], [4.01, 4.253, -4.01], [-8.019, 5.671, -2.005], [-2.005, 7.088, -2.005], [4.01, 5.671, -2.005], [2.005, 1.418, -2.005], [-4.01, 5.671, -2.005], [2.005, 7.088, -2.005], [0.0, 5.671, -2.005], [6.015, 7.088, -2.005], [2.005, 2.835, 0.0], [0.0, 9.924, 0.0], [-2.005, 2.835, 0.0], [4.01, 4.253, 0.0], [-2.005, 8.506, 0.0], [-4.01, 4.253, 0.0], [2.005, 8.506, 0.0], [0.0, 4.253, 0.0], [4.01, 5.671, 2.005], [-6.015, 7.088, 2.005], [0.0, 5.671, 2.005], [-2.005, 1.418, 2.005], [0.0, 0.0, 2.005], [-2.005, 7.088, 2.005], [-4.01, 5.671, 2.005], [2.005, 7.088, 2.005], [-2.005, 2.835, 4.01], [4.01, 4.253, 4.01], [2.005, 8.506, 4.01], [0.0, 4.253, 4.01], [2.005, 2.835, 4.01], [0.0, 9.924, 4.01], [-2.005, 8.506, 4.01], [-4.01, 4.253, 4.01], [0.0, 5.671, 6.015], [-2.005, 1.418, 6.015], [-4.01, 5.671, 6.015], [2.005, 7.088, 6.015], [4.01, 5.671, 6.015], [-6.015, 7.088, 6.015], [0.0, 0.0, 6.015], [-2.005, 7.088, 6.015], [-0.009, 4.1, 7.863], [4.034, 4.166, 7.974], [-4.024, 4.276, 8.025], [1.896, 8.645, 7.983], [-2.078, 2.834, 8.004], [-1.918, 8.508, 8.046], [2.038, 2.729, 8.058], [-0.058, 10.148, 8.257], [2.019, 6.794, 9.566], [-0.112, 5.41, 9.841], [-6.195, 6.767, 9.855], [-3.919, 5.704, 10.058], [4.492, 5.372, 10.048], [-1.883, 7.139, 10.172], [-1.994, 2.249, 10.482], [7.288, 5.521, 10.969], [0.446, 3.036, 11.31], [3.46, 7.736, 11.495], [3.203, 2.819, 11.593], [1.149, 9.475, 11.927], [0.415, 6.924, 12.024], [2.453, 5.131, 12.113], [-5.754, 6.128, 12.488], [5.004, 5.151, 12.754], [-3.518, 4.692, 12.739], [-0.962, 4.756, 13.101], [-2.606, 7.456, 12.972], [-0.006, 1.312, 13.53], [-2.414, 2.288, 13.536], [-0.649, 10.008, 14.051], [1.713, 3.32, 14.109], [2.514, 9.227, 14.407], [0.177, 7.495, 14.564], [2.917, 6.166, 14.67], [4.588, 3.767, 14.946], [-4.265, 6.326, 14.88], [-2.636, 4.568, 15.153], [-0.183, 5.292, 15.42], [-6.68, 6.056, 15.385], [5.779, 5.98, 15.618], [-0.513, 2.455, 16.217], [-1.862, 7.762, 16.49], [4.301, 8.012, 16.659], [2.957, 2.284, 16.731], [1.28, 7.844, 16.967], [1.315, 4.709, 17.578], [4.557, 4.749, 17.652], [-2.024, 4.811, 17.664], [-0.292, 10.414, 17.5], [-5.213, 4.878, 17.458], [0.989, 1.36, 18.321], [-3.372, 6.927, 18.761], [6.187, 6.901, 18.37], [-0.458, 6.676, 18.781], [2.997, 6.631, 18.892], [1.316, 8.86, 19.869], [-3.634, 3.235, 19.689], [-1.818, 8.849, 19.755], [-0.418, 3.192, 19.688], [2.925, 3.226, 19.809], [1.247, 5.65, 20.689], [4.637, 5.689, 20.798], [-1.995, 5.636, 20.816], [7.71, 5.707, 20.572], [-5.231, 5.788, 20.533], [1.143, 2.26, 21.686], [-3.425, 7.613, 21.873], [-2.106, 2.254, 21.881], [-0.546, 7.53, 22.046], [3.098, 7.554, 21.77], [1.29, 9.793, 22.837], [-3.752, 4.192, 22.757], [-1.936, 9.686, 22.936], [-0.342, 4.173, 22.881], [2.887, 4.152, 22.874]]}}, {"contact_face": "(101)", "contact_strains_percent": [1.8, -0.6], "area_angstrom2": 113.7, "formula": "As75Cu24Ga72Zr59", "electron_barrier_eV": 0.51, "hole_barrier_eV": 0.71, "interface_energy_J_per_m2": -0.59, "k_mesh": [4, 2, 1], "largest_force_eV_per_angstrom": 0.113, "relaxation_settled": true, "thickest_mixed_layer_angstrom": 4.3, "contact_atoms": 83, "contact_atoms_over_3.6_angstrom_from_the_semiconductors": 30, "structure_from_the_learned_potential": {"lattice_angstrom": [[-8.019, 5.671, 0.0], [-4.01, -11.341, 0.0], [-1.721, 5.956, 42.631]], "species": ["Zr", "Zr", "Zr", "Zr", "Zr", "Zr", "Cu", "Cu", "As", "Ga", "Cu", "Ga", "Cu", "As", "Cu", "As", "Cu", "Zr", "Zr", "Ga", "Zr", "As", "Zr", "As", "Ga", "Zr", "Zr", "As", "Ga", "Zr", "Zr", "Ga", "Ga", "Zr", "Zr", "As", "As", "As", "As", "Ga", "As", "As", "As", "As", "Ga", "As", "Ga", "Ga", "Ga", "Ga", "Ga", "Ga", "Ga", "Ga", "Ga", "As", "As", "As", "As", "As", "Ga", "As", "Ga", "As", "Ga", "As", "Ga", "As", "Ga", "As", "Ga", "As", "Ga", "As", "Ga", "As", "Ga", "As", "Ga", "As", "Ga", "As", "Ga", "As", "Ga", "As", "Ga", "As", "Ga", "As", "Ga", "As", "Ga", "As", "Ga", "As", "Ga", "As", "Ga", "As", "Ga", "As", "Ga", "As", "Ga", "As", "Ga", "As", "Ga", "As", "Ga", "As", "Ga", "As", "Ga", "As", "Ga", "As", "Ga", "As", "Ga", "As", "Ga", "As", "Ga", "As", "Ga", "As", "Ga", "As", "As", "As", "As", "As", "As", "Ga", "Ga", "Ga", "Ga", "Ga", "Ga", "Ga", "Ga", "As", "Ga", "As", "As", "Ga", "As", "As", "As", "Ga", "As", "As", "As", "Ga", "Ga", "Zr", "Ga", "Ga", "Zr", "Ga", "Zr", "Ga", "As", "Zr", "Zr", "Zr", "As", "Ga", "Zr", "Zr", "Zr", "Ga", "As", "As", "Cu", "Zr", "Zr", "Zr", "As", "Zr", "As", "Cu", "Cu", "Cu", "Cu", "Cu", "Zr", "Zr", "Zr", "Zr", "Zr", "Zr", "Zr", "Zr", "Zr", "Zr", "Zr", "Zr", "Cu", "Cu", "Cu", "Cu", "Cu", "Cu", "Zr", "Zr", "Zr", "Zr", "Zr", "Zr", "Zr", "Zr", "Zr", "Zr", "Zr", "Zr", "Cu", "Cu", "Cu", "Cu", "Cu", "Cu", "Zr", "Zr", "Zr", "Zr", "Zr", "Zr"], "cartesian_positions_angstrom": [[-7.654, -8.219, -17.649], [-8.42, -0.268, -17.543], [-5.896, -2.044, -17.242], [-1.263, 1.126, -17.391], [-6.629, 4.604, -17.301], [-3.06, -4.021, -16.967], [-2.641, -6.795, -16.523], [-5.583, -4.707, -16.5], [-9.447, -4.908, -15.926], [-3.95, 0.544, -16.196], [-8.402, -2.695, -16.221], [-1.281, -1.499, -16.051], [-7.758, 2.211, -16.052], [-5.775, -8.226, -15.533], [-6.414, 0.172, -15.49], [-5.345, 2.683, -15.647], [-9.215, 0.498, -15.08], [-3.516, -9.443, -14.882], [-4.207, -1.744, -14.726], [-6.489, -3.51, -14.744], [-7.571, -6.44, -14.82], [-9.772, -1.734, -14.383], [-4.287, -6.102, -14.424], [-2.931, -3.872, -13.977], [-2.292, 0.306, -14.168], [-6.734, 4.271, -13.936], [-7.256, -1.249, -13.285], [-7.604, 1.486, -13.51], [-9.014, -4.421, -13.303], [-4.914, 1.395, -13.099], [-5.956, -8.462, -12.694], [-6.309, -4.972, -12.643], [-12.302, -5.067, -12.623], [-2.284, -2.025, -12.217], [-9.85, 0.151, -12.22], [-8.421, -7.318, -12.261], [-4.839, -1.202, -12.068], [-3.858, -7.174, -11.855], [-7.798, 4.154, -11.502], [-9.426, -2.59, -11.593], [-6.006, 1.549, -10.242], [-2.048, 1.527, -10.187], [-2.095, -3.965, -10.107], [-6.14, -4.399, -10.216], [-7.881, -0.054, -10.232], [-9.912, -4.258, -9.865], [-4.068, 0.097, -9.971], [-8.087, -5.903, -10.04], [-4.033, -5.604, -9.928], [-0.017, 0.204, -9.784], [-6.004, 2.77, -8.086], [-6.009, -8.53, -8.053], [-6.072, -2.837, -8.083], [-9.949, -2.78, -7.939], [-1.991, -2.774, -7.96], [-4.036, -1.435, -8.051], [-8.0, -1.333, -8.083], [-8.026, -7.165, -7.989], [-3.982, -7.098, -8.002], [-7.984, 4.26, -7.953], [-4.01, 0.0, -6.015], [-6.015, -4.253, -6.015], [-8.019, -5.671, -6.015], [-6.015, 1.418, -6.015], [-4.01, -11.341, -6.015], [-2.005, -4.253, -6.015], [-4.01, -5.671, -6.015], [-2.005, 1.418, -6.015], [-8.019, 0.0, -6.015], [-10.024, -4.253, -6.015], [-6.015, -8.506, -4.01], [-4.01, -1.418, -4.01], [-6.015, -2.835, -4.01], [-8.019, -7.088, -4.01], [-10.024, -2.835, -4.01], [-8.019, 4.253, -4.01], [-2.005, -2.835, -4.01], [-4.01, -7.088, -4.01], [-6.015, 2.835, -4.01], [-8.019, -1.418, -4.01], [-4.01, -5.671, -2.005], [-2.005, 1.418, -2.005], [-4.01, 0.0, -2.005], [-6.015, -4.253, -2.005], [-8.019, 0.0, -2.005], [-10.024, -4.253, -2.005], [0.0, 0.0, -2.005], [-2.005, -4.253, -2.005], [-8.019, -5.671, -2.005], [-6.015, 1.418, -2.005], [-2.005, -2.835, 0.0], [-4.01, -7.088, 0.0], [-6.015, -8.506, 0.0], [-4.01, -1.418, 0.0], [-6.015, 2.835, 0.0], [-8.019, -1.418, 0.0], [-10.024, -2.835, 0.0], [-8.019, 4.253, 0.0], [-6.015, -2.835, 0.0], [-8.019, -7.088, 0.0], [0.0, 0.0, 2.005], [-2.005, -4.253, 2.005], [-4.01, -5.671, 2.005], [-6.015, -9.924, 2.005], [-8.019, -5.671, 2.005], [-6.015, 1.418, 2.005], [-8.019, 0.0, 2.005], [-10.024, -4.253, 2.005], [-4.01, 0.0, 2.005], [-6.015, -4.253, 2.005], [-10.024, -2.835, 4.01], [-8.019, 4.253, 4.01], [-2.005, -2.835, 4.01], [-4.01, -7.088, 4.01], [-6.015, -2.835, 4.01], [-8.019, -7.088, 4.01], [-6.015, 2.835, 4.01], [-8.019, -1.418, 4.01], [-6.015, -8.506, 4.01], [-4.01, -1.418, 4.01], [-8.019, 0.0, 6.015], [-10.024, -4.253, 6.015], [0.0, 0.0, 6.015], [-2.005, -4.253, 6.015], [-4.01, 0.0, 6.015], [-6.015, -4.253, 6.015], [-8.019, -5.671, 6.015], [-6.015, 1.418, 6.015], [-4.01, -5.671, 6.015], [-2.005, 1.418, 6.015], [-8.027, 4.194, 7.956], [-8.033, -7.124, 8.003], [-8.009, -1.386, 8.027], [-4.011, -7.052, 8.039], [-4.016, -1.434, 8.063], [-10.005, -2.767, 7.944], [-6.006, -8.472, 7.974], [-2.03, -2.85, 8.053], [-6.014, 2.776, 8.057], [-6.031, -2.871, 8.081], [-7.964, 5.656, 9.861], [-4.084, -5.42, 9.871], [-7.854, -5.654, 9.922], [-9.965, -4.308, 9.852], [-8.053, 0.001, 10.045], [-2.047, 1.401, 10.033], [-5.977, 1.347, 10.077], [-4.065, -0.197, 10.188], [-2.007, -4.131, 10.169], [-6.062, -4.061, 10.264], [-7.779, 4.033, 11.778], [-10.367, -2.84, 11.72], [-3.727, -6.648, 11.988], [-8.023, -6.882, 12.064], [-8.176, -1.478, 12.05], [-6.045, -8.402, 12.148], [-5.794, 2.391, 12.333], [-1.832, 0.036, 12.44], [-1.976, -2.943, 12.473], [-4.461, -1.0, 12.559], [-8.562, -4.237, 13.022], [-10.932, -5.561, 13.301], [-5.76, -5.829, 13.501], [-7.548, 0.438, 13.548], [-4.282, -3.638, 13.764], [-2.292, -5.478, 14.068], [-4.03, -8.701, 14.013], [-6.523, -2.203, 14.169], [-2.588, 1.513, 14.619], [-5.265, 3.889, 14.633], [-7.948, 2.965, 14.57], [-5.19, 0.993, 14.842], [-2.976, -1.549, 14.94], [-0.65, -0.055, 15.1], [-9.371, -2.293, 15.178], [-7.313, -4.822, 15.459], [-4.215, -6.573, 15.763], [-10.07, -5.065, 15.998], [-6.845, -7.53, 16.084], [-7.896, -0.096, 16.273], [-5.311, -1.289, 16.524], [-4.758, -4.036, 16.502], [-4.218, -8.821, 16.703], [-7.484, -2.748, 16.913], [-3.246, 1.035, 17.054], [-6.144, 3.23, 17.001], [-2.45, -5.704, 17.178], [-0.457, -0.918, 17.245], [-9.984, -2.813, 18.176], [-8.614, 2.291, 17.974], [-5.736, 0.767, 18.301], [-3.09, -1.471, 18.216], [-7.57, -5.142, 18.242], [-4.927, -6.798, 18.464], [-8.432, -0.44, 19.338], [-10.403, -6.111, 19.006], [-3.241, -4.292, 19.35], [-5.1, -10.03, 18.917], [-5.921, -2.36, 19.177], [-7.84, -8.146, 18.998], [-0.875, -1.337, 19.927], [-2.975, -6.948, 20.431], [-3.575, 0.593, 20.021], [-5.793, -4.918, 20.469], [-6.564, 2.715, 20.034], [-8.304, -3.407, 20.358], [-10.921, -3.926, 21.147], [-8.856, 1.846, 21.349], [-5.641, -7.822, 21.173], [-3.561, -1.97, 21.388], [-8.224, -6.01, 21.266], [-6.171, -0.028, 21.401], [-8.889, -1.174, 22.249], [-7.132, 4.472, 22.242], [-3.621, -5.002, 22.315], [-1.691, 0.583, 22.066], [-6.364, -3.03, 22.343], [-4.545, 2.386, 22.153], [-1.647, -2.223, 23.469], [-3.488, -7.616, 22.977], [-4.3, -0.129, 23.526], [-6.086, -5.696, 23.116], [-6.885, 1.79, 23.64], [-8.923, -4.05, 22.97], [-11.569, -4.371, 24.297], [-9.435, 0.918, 24.551], [-6.327, -8.377, 24.051], [-4.144, -3.034, 24.521], [-8.895, -6.573, 24.313], [-6.649, -0.926, 24.716]]}, "structure_relaxed_in_r2scan": {"lattice_angstrom": [[-8.019, 5.671, 0.0], [-4.01, -11.341, 0.0], [-1.828, 5.864, 42.654]], "species": ["Zr", "Zr", "Zr", "Zr", "Zr", "Zr", "Cu", "Cu", "As", "Ga", "Cu", "Ga", "Cu", "As", "Cu", "As", "Cu", "Zr", "Zr", "Ga", "Zr", "As", "Zr", "As", "Ga", "Zr", "Zr", "As", "Ga", "Zr", "Zr", "Ga", "Ga", "Zr", "Zr", "As", "As", "As", "As", "Ga", "As", "As", "As", "As", "Ga", "As", "Ga", "Ga", "Ga", "Ga", "Ga", "Ga", "Ga", "Ga", "Ga", "As", "As", "As", "As", "As", "Ga", "As", "Ga", "As", "Ga", "As", "Ga", "As", "Ga", "As", "Ga", "As", "Ga", "As", "Ga", "As", "Ga", "As", "Ga", "As", "Ga", "As", "Ga", "As", "Ga", "As", "Ga", "As", "Ga", "As", "Ga", "As", "Ga", "As", "Ga", "As", "Ga", "As", "Ga", "As", "Ga", "As", "Ga", "As", "Ga", "As", "Ga", "As", "Ga", "As", "Ga", "As", "Ga", "As", "Ga", "As", "Ga", "As", "Ga", "As", "Ga", "As", "Ga", "As", "Ga", "As", "Ga", "As", "Ga", "As", "As", "As", "As", "As", "As", "Ga", "Ga", "Ga", "Ga", "Ga", "Ga", "Ga", "Ga", "As", "Ga", "As", "As", "Ga", "As", "As", "As", "Ga", "As", "As", "As", "Ga", "Ga", "Zr", "Ga", "Ga", "Zr", "Ga", "Zr", "Ga", "As", "Zr", "Zr", "Zr", "As", "Ga", "Zr", "Zr", "Zr", "Ga", "As", "As", "Cu", "Zr", "Zr", "Zr", "As", "Zr", "As", "Cu", "Cu", "Cu", "Cu", "Cu", "Zr", "Zr", "Zr", "Zr", "Zr", "Zr", "Zr", "Zr", "Zr", "Zr", "Zr", "Zr", "Cu", "Cu", "Cu", "Cu", "Cu", "Cu", "Zr", "Zr", "Zr", "Zr", "Zr", "Zr", "Zr", "Zr", "Zr", "Zr", "Zr", "Zr", "Cu", "Cu", "Cu", "Cu", "Cu", "Cu", "Zr", "Zr", "Zr", "Zr", "Zr", "Zr"], "cartesian_positions_angstrom": [[-7.654, -8.133, -17.707], [-8.413, -0.19, -17.567], [-5.799, -1.945, -17.287], [-1.254, 1.142, -17.448], [-6.65, 4.718, -17.318], [-3.05, -3.87, -16.889], [-2.65, -6.686, -16.561], [-5.472, -4.818, -16.534], [-9.289, -4.816, -16.023], [-3.935, 0.668, -16.254], [-8.29, -2.604, -16.238], [-1.272, -1.443, -16.023], [-7.768, 2.276, -16.069], [-5.791, -8.211, -15.528], [-6.364, 0.245, -15.553], [-5.366, 2.798, -15.706], [-9.226, 0.58, -15.101], [-3.46, -9.37, -15.109], [-4.015, -1.536, -14.72], [-6.228, -3.378, -14.88], [-7.566, -6.426, -14.8], [-9.754, -1.687, -14.437], [-4.246, -6.146, -14.361], [-3.0, -3.823, -13.942], [-2.131, 0.479, -14.238], [-6.75, 4.211, -13.891], [-7.241, -1.264, -13.429], [-7.589, 1.487, -13.519], [-9.185, -4.595, -13.304], [-4.89, 1.448, -13.157], [-5.887, -8.414, -12.646], [-6.505, -4.724, -12.77], [-11.955, -4.792, -12.699], [-2.449, -2.161, -11.989], [-9.817, 0.181, -12.259], [-8.439, -7.385, -12.239], [-4.865, -1.105, -12.089], [-3.742, -7.207, -11.811], [-7.998, 4.355, -11.589], [-9.337, -2.617, -11.663], [-6.007, 1.537, -10.242], [-2.071, 1.572, -10.15], [-2.058, -4.028, -10.039], [-6.146, -4.406, -10.273], [-7.863, -0.104, -10.237], [-9.926, -4.244, -9.888], [-4.076, 0.122, -9.924], [-8.097, -5.914, -10.058], [-4.036, -5.609, -9.956], [-0.063, 0.258, -9.747], [-6.019, 2.761, -8.096], [-6.04, -8.505, -8.036], [-6.075, -2.878, -8.115], [-9.964, -2.783, -7.948], [-1.983, -2.761, -7.945], [-4.042, -1.449, -8.036], [-7.998, -1.354, -8.076], [-8.052, -7.148, -7.974], [-4.003, -7.09, -8.002], [-7.982, 4.267, -7.956], [-4.01, 0.0, -6.015], [-6.015, -4.253, -6.015], [-8.019, -5.671, -6.015], [-6.015, 1.418, -6.015], [-4.01, -11.341, -6.015], [-2.005, -4.253, -6.015], [-4.01, -5.671, -6.015], [-2.005, 1.418, -6.015], [-8.019, 0.0, -6.015], [-10.024, -4.253, -6.015], [-6.015, -8.506, -4.01], [-4.01, -1.418, -4.01], [-6.015, -2.835, -4.01], [-8.019, -7.088, -4.01], [-10.024, -2.835, -4.01], [-8.019, 4.253, -4.01], [-2.005, -2.835, -4.01], [-4.01, -7.088, -4.01], [-6.015, 2.835, -4.01], [-8.019, -1.418, -4.01], [-4.01, -5.671, -2.005], [-2.005, 1.418, -2.005], [-4.01, 0.0, -2.005], [-6.015, -4.253, -2.005], [-8.019, 0.0, -2.005], [-10.024, -4.253, -2.005], [0.0, 0.0, -2.005], [-2.005, -4.253, -2.005], [-8.019, -5.671, -2.005], [-6.015, 1.418, -2.005], [-2.005, -2.835, 0.0], [-4.01, -7.088, 0.0], [-6.015, -8.506, 0.0], [-4.01, -1.418, 0.0], [-6.015, 2.835, 0.0], [-8.019, -1.418, 0.0], [-10.024, -2.835, 0.0], [-8.019, 4.253, 0.0], [-6.015, -2.835, 0.0], [-8.019, -7.088, 0.0], [0.0, 0.0, 2.005], [-2.005, -4.253, 2.005], [-4.01, -5.671, 2.005], [-6.015, -9.924, 2.005], [-8.019, -5.671, 2.005], [-6.015, 1.418, 2.005], [-8.019, 0.0, 2.005], [-10.024, -4.253, 2.005], [-4.01, 0.0, 2.005], [-6.015, -4.253, 2.005], [-10.024, -2.835, 4.01], [-8.019, 4.253, 4.01], [-2.005, -2.835, 4.01], [-4.01, -7.088, 4.01], [-6.015, -2.835, 4.01], [-8.019, -7.088, 4.01], [-6.015, 2.835, 4.01], [-8.019, -1.418, 4.01], [-6.015, -8.506, 4.01], [-4.01, -1.418, 4.01], [-8.019, 0.0, 6.015], [-10.024, -4.253, 6.015], [0.0, 0.0, 6.015], [-2.005, -4.253, 6.015], [-4.01, 0.0, 6.015], [-6.015, -4.253, 6.015], [-8.019, -5.671, 6.015], [-6.015, 1.418, 6.015], [-4.01, -5.671, 6.015], [-2.005, 1.418, 6.015], [-8.019, 4.209, 7.958], [-8.022, -7.124, 7.992], [-7.999, -1.385, 8.013], [-3.992, -7.058, 8.043], [-4.01, -1.43, 8.045], [-9.989, -2.777, 7.96], [-5.995, -8.478, 7.985], [-2.016, -2.844, 8.053], [-6.009, 2.794, 8.052], [-6.017, -2.866, 8.074], [-7.964, 5.668, 9.882], [-4.062, -5.405, 9.872], [-7.842, -5.644, 9.908], [-9.962, -4.304, 9.874], [-8.037, 0.005, 10.048], [-2.057, 1.385, 10.035], [-5.966, 1.364, 10.047], [-4.086, -0.224, 10.198], [-1.975, -4.115, 10.171], [-6.044, -4.053, 10.221], [-7.713, 4.032, 11.782], [-10.309, -2.776, 11.724], [-3.697, -6.609, 12.012], [-7.937, -6.901, 12.04], [-8.046, -1.539, 12.001], [-5.914, -8.384, 12.087], [-5.675, 2.255, 12.348], [-1.82, 0.053, 12.486], [-1.948, -2.924, 12.48], [-4.499, -0.827, 12.633], [-8.575, -4.277, 13.006], [-10.957, -5.555, 13.319], [-5.745, -5.806, 13.501], [-7.589, 0.408, 13.6], [-4.292, -3.626, 13.802], [-2.3, -5.446, 14.201], [-3.99, -8.691, 14.026], [-6.539, -2.261, 14.18], [-2.558, 1.515, 14.628], [-5.236, 3.907, 14.626], [-7.916, 3.025, 14.508], [-5.15, 1.032, 14.825], [-2.946, -1.603, 14.973], [-0.661, -0.02, 15.152], [-9.334, -2.35, 15.095], [-7.366, -4.946, 15.44], [-4.22, -6.583, 15.785], [-10.081, -5.084, 16.032], [-6.811, -7.588, 16.113], [-7.859, -0.278, 16.301], [-5.256, -1.248, 16.509], [-4.755, -4.036, 16.546], [-4.132, -8.809, 16.732], [-7.536, -2.898, 16.817], [-3.255, 0.974, 17.063], [-6.149, 3.251, 17.016], [-2.469, -5.689, 17.206], [-0.478, -0.945, 17.26], [-9.954, -2.868, 18.228], [-8.812, 2.205, 17.719], [-5.78, 0.783, 18.29], [-3.137, -1.541, 18.24], [-7.536, -5.178, 18.278], [-4.942, -6.817, 18.476], [-8.522, -0.383, 19.304], [-10.41, -6.094, 19.05], [-3.379, -4.276, 19.382], [-5.13, -10.045, 18.923], [-6.036, -2.288, 19.152], [-7.892, -8.2, 19.028], [-0.901, -1.375, 19.804], [-3.035, -6.994, 20.428], [-3.583, 0.512, 19.941], [-5.852, -4.916, 20.51], [-6.796, 2.694, 19.812], [-8.375, -3.471, 20.374], [-10.992, -3.955, 21.186], [-8.966, 1.918, 21.299], [-5.674, -7.835, 21.204], [-3.666, -1.931, 21.42], [-8.237, -6.026, 21.293], [-6.259, 0.024, 21.392], [-8.937, -1.157, 22.189], [-7.176, 4.407, 22.18], [-3.657, -5.005, 22.301], [-1.76, 0.532, 22.022], [-6.43, -3.018, 22.29], [-4.583, 2.371, 22.114], [-1.669, -2.23, 23.496], [-3.537, -7.587, 23.011], [-4.441, -0.01, 23.613], [-6.093, -5.692, 23.111], [-6.87, 1.758, 23.684], [-8.968, -4.022, 22.949], [-11.682, -4.378, 24.266], [-9.42, 0.907, 24.485], [-6.428, -8.368, 24.036], [-4.198, -3.02, 24.494], [-8.988, -6.55, 24.284], [-6.732, -1.057, 24.681]]}}, {"contact_face": "(001)", "contact_strains_percent": [1.8, -4.1], "area_angstrom2": 91.0, "formula": "As55Cu20Ga52Zr53", "electron_barrier_eV": 0.41, "hole_barrier_eV": 0.81, "interface_energy_J_per_m2": -0.67, "rough_electron_barriers_at_the_semiconductors_upper_and_lower_faces_from_the_field_in_its_middle_eV": [0.14, 0.69], "k_mesh": [4, 2, 1], "largest_force_eV_per_angstrom": 0.061, "relaxation_settled": true, "thickest_mixed_layer_angstrom": 4.6, "contact_atoms": 73, "contact_atoms_over_3.6_angstrom_from_the_semiconductors": 30, "structure_from_the_learned_potential": {"lattice_angstrom": [[4.01, 5.671, 0.0], [-12.029, 5.671, 0.0], [-1.283, -1.828, 41.869]], "species": ["Zr", "Zr", "Zr", "Zr", "Zr", "Zr", "Zr", "Zr", "Zr", "As", "As", "As", "Ga", "Zr", "As", "Zr", "Zr", "Zr", "Zr", "Zr", "Ga", "Zr", "Zr", "Ga", "As", "Ga", "Ga", "As", "As", "Zr", "Ga", "Ga", "As", "Cu", "As", "Ga", "As", "As", "Ga", "As", "Ga", "Ga", "Ga", "Ga", "Ga", "Ga", "As", "As", "As", "As", "Ga", "As", "Ga", "As", "Ga", "As", "Ga", "As", "Ga", "As", "Ga", "As", "Ga", "As", "Ga", "As", "Ga", "As", "Ga", "As", "Ga", "As", "Ga", "As", "Ga", "As", "Ga", "As", "Ga", "As", "Ga", "As", "Ga", "As", "Ga", "As", "Ga", "As", "Ga", "As", "Ga", "As", "Ga", "As", "Ga", "As", "Ga", "As", "Ga", "As", "Ga", "As", "Ga", "As", "Ga", "As", "As", "As", "As", "As", "Ga", "Ga", "Ga", "Ga", "Ga", "Ga", "Ga", "As", "As", "As", "As", "Ga", "Zr", "Zr", "Cu", "As", "Zr", "Zr", "Zr", "Zr", "Zr", "Zr", "As", "Ga", "As", "Zr", "Zr", "Zr", "Zr", "Zr", "Zr", "Zr", "Zr", "Zr", "Cu", "Cu", "Cu", "Cu", "Cu", "Cu", "Cu", "Cu", "Cu", "Zr", "Zr", "Zr", "Zr", "Zr", "Zr", "Zr", "Zr", "Zr", "Zr", "Zr", "Zr", "Zr", "Zr", "Zr", "Zr", "Zr", "Zr", "Cu", "Cu", "Cu", "Cu", "Cu", "Cu", "Cu", "Cu", "Cu"], "cartesian_positions_angstrom": [[2.099, 6.783, -18.24], [-7.943, 5.351, -18.133], [-1.111, 7.238, -17.959], [-10.891, 5.949, -18.066], [-4.414, 7.654, -17.938], [1.65, 3.589, -17.81], [-4.953, 4.619, -17.703], [-1.579, 4.195, -17.666], [-7.351, 8.57, -17.509], [0.506, 5.721, -16.398], [-0.172, 1.98, -16.379], [-2.65, 8.442, -16.115], [-6.678, 6.268, -15.817], [-4.957, 9.971, -15.551], [-3.336, 4.988, -15.626], [-9.55, 7.315, -15.496], [-8.606, 10.73, -15.303], [-2.535, 2.412, -15.06], [0.414, 3.827, -14.547], [-1.325, 6.408, -14.478], [-7.072, 8.382, -14.477], [-4.448, 7.232, -14.311], [-5.609, 4.116, -14.13], [-10.222, 5.615, -13.468], [1.583, 6.054, -13.322], [-9.537, 8.508, -12.947], [-1.64, 4.008, -12.736], [-7.913, 4.162, -12.534], [-3.702, 5.286, -12.375], [-0.193, 1.561, -12.24], [-2.056, 7.893, -12.148], [-5.928, 8.28, -12.104], [-7.766, 10.009, -11.927], [0.583, 4.276, -11.904], [-10.069, 7.155, -10.223], [-8.101, 5.603, -10.216], [-1.987, 1.54, -10.102], [-6.071, 7.026, -10.014], [0.064, 5.616, -10.039], [-1.929, 7.092, -9.871], [-3.974, 5.764, -9.957], [-8.05, 11.374, -9.79], [-10.063, 8.454, -8.07], [-6.019, 8.471, -8.027], [-1.952, 2.832, -8.026], [-1.992, 8.58, -7.969], [-8.054, 4.26, -8.108], [-3.972, 4.256, -8.037], [0.026, 4.259, -7.997], [-8.036, 9.852, -7.955], [-8.019, 5.671, -6.015], [-6.015, 7.088, -6.015], [-4.01, 5.671, -6.015], [-2.005, 7.088, -6.015], [0.0, 0.0, -6.015], [-10.024, 7.088, -6.015], [0.0, 5.671, -6.015], [-2.005, 1.418, -6.015], [-6.015, 8.506, -4.01], [-8.019, 4.253, -4.01], [-6.015, 2.835, -4.01], [-4.01, 4.253, -4.01], [2.005, 2.835, -4.01], [-8.019, 9.924, -4.01], [-2.005, 2.835, -4.01], [0.0, 4.253, -4.01], [-8.019, 5.671, -2.005], [-6.015, 7.088, -2.005], [-4.01, 5.671, -2.005], [-2.005, 7.088, -2.005], [-12.029, 5.671, -2.005], [-10.024, 7.088, -2.005], [0.0, 5.671, -2.005], [-2.005, 1.418, -2.005], [-6.015, 8.506, 0.0], [-8.019, 4.253, 0.0], [-6.015, 2.835, 0.0], [-4.01, 4.253, 0.0], [2.005, 2.835, 0.0], [-8.019, 9.924, 0.0], [-2.005, 2.835, 0.0], [0.0, 4.253, 0.0], [-8.019, 5.671, 2.005], [-6.015, 7.088, 2.005], [-4.01, 5.671, 2.005], [-2.005, 7.088, 2.005], [0.0, 0.0, 2.005], [-10.024, 7.088, 2.005], [0.0, 5.671, 2.005], [-2.005, 1.418, 2.005], [-6.015, 8.506, 4.01], [-8.019, 4.253, 4.01], [-6.015, 2.835, 4.01], [-4.01, 4.253, 4.01], [-10.024, 8.506, 4.01], [-8.019, 9.924, 4.01], [-2.005, 2.835, 4.01], [0.0, 4.253, 4.01], [-8.019, 5.671, 6.015], [-6.015, 7.088, 6.015], [-4.01, 5.671, 6.015], [-2.005, 7.088, 6.015], [0.0, 0.0, 6.015], [-10.024, 7.088, 6.015], [0.0, 5.671, 6.015], [-2.005, 1.418, 6.015], [-8.028, 9.876, 7.943], [-4.024, 4.284, 8.051], [-0.019, 4.277, 8.064], [-7.994, 4.291, 8.081], [-5.976, 8.518, 7.991], [-2.007, 8.532, 7.97], [-2.013, 2.824, 8.032], [-10.066, 8.457, 8.04], [-8.024, 11.327, 9.855], [-4.088, 5.899, 9.919], [-0.37, 5.458, 10.225], [-2.071, 7.289, 10.14], [-6.279, 7.286, 10.169], [-1.936, 1.452, 10.165], [-10.061, 7.214, 10.245], [-7.6, 5.048, 10.436], [2.008, 4.212, 11.293], [-6.272, 9.795, 11.403], [-1.014, 3.467, 11.585], [-4.163, 4.173, 11.786], [-2.512, 8.87, 12.391], [0.175, 1.226, 12.433], [-8.479, 6.88, 12.467], [-3.169, 1.81, 12.536], [-2.171, 5.702, 12.58], [-5.36, 6.472, 12.657], [-8.244, 9.709, 13.2], [0.357, 4.75, 13.352], [-4.868, 9.176, 13.51], [-4.268, 4.175, 14.659], [-10.41, 5.443, 14.791], [-10.12, 8.431, 14.751], [-1.346, 3.245, 14.799], [2.432, 5.896, 14.834], [-6.864, 8.024, 14.952], [-7.181, 5.035, 14.99], [-3.61, 7.323, 15.063], [-0.648, 6.656, 15.114], [0.185, 1.695, 16.626], [-8.292, 9.794, 16.618], [-8.738, 6.749, 16.646], [-3.066, 2.479, 16.734], [0.58, 4.519, 16.459], [-1.891, 8.776, 16.654], [-2.533, 5.195, 16.576], [-5.02, 9.283, 16.686], [-5.307, 5.91, 16.696], [-10.519, 5.424, 18.217], [-6.831, 7.914, 18.265], [-7.324, 4.818, 18.371], [2.331, 6.074, 18.224], [-10.021, 8.605, 18.276], [-0.74, 6.662, 18.412], [-1.125, 3.551, 18.378], [-3.712, 7.327, 18.427], [-4.215, 4.174, 18.497], [0.266, 1.637, 20.408], [-8.227, 9.885, 20.472], [-8.702, 6.712, 20.397], [-2.918, 2.212, 20.575], [0.736, 4.776, 20.494], [-2.109, 8.651, 20.666], [-2.368, 5.403, 20.666], [-5.231, 9.218, 20.486], [-5.568, 6.066, 20.563], [-1.065, 3.355, 22.172], [2.64, 6.294, 22.212], [-9.895, 8.382, 22.201], [-4.212, 4.014, 22.33], [-0.723, 6.957, 22.366], [-7.604, 5.028, 22.198], [-3.831, 7.219, 22.228], [-10.373, 5.675, 22.297], [-7.051, 7.708, 22.284]]}, "structure_relaxed_in_r2scan": {"lattice_angstrom": [[4.01, 5.671, 0.0], [-12.029, 5.671, 0.0], [-1.299, -1.79, 41.892]], "species": ["Zr", "Zr", "Zr", "Zr", "Zr", "Zr", "Zr", "Zr", "Zr", "As", "As", "As", "Ga", "Zr", "As", "Zr", "Zr", "Zr", "Zr", "Zr", "Ga", "Zr", "Zr", "Ga", "As", "Ga", "Ga", "As", "As", "Zr", "Ga", "Ga", "As", "Cu", "As", "Ga", "As", "As", "Ga", "As", "Ga", "Ga", "Ga", "Ga", "Ga", "Ga", "As", "As", "As", "As", "Ga", "As", "Ga", "As", "Ga", "As", "Ga", "As", "Ga", "As", "Ga", "As", "Ga", "As", "Ga", "As", "Ga", "As", "Ga", "As", "Ga", "As", "Ga", "As", "Ga", "As", "Ga", "As", "Ga", "As", "Ga", "As", "Ga", "As", "Ga", "As", "Ga", "As", "Ga", "As", "Ga", "As", "Ga", "As", "Ga", "As", "Ga", "As", "Ga", "As", "Ga", "As", "Ga", "As", "Ga", "As", "As", "As", "As", "As", "Ga", "Ga", "Ga", "Ga", "Ga", "Ga", "Ga", "As", "As", "As", "As", "Ga", "Zr", "Zr", "Cu", "As", "Zr", "Zr", "Zr", "Zr", "Zr", "Zr", "As", "Ga", "As", "Zr", "Zr", "Zr", "Zr", "Zr", "Zr", "Zr", "Zr", "Zr", "Cu", "Cu", "Cu", "Cu", "Cu", "Cu", "Cu", "Cu", "Cu", "Zr", "Zr", "Zr", "Zr", "Zr", "Zr", "Zr", "Zr", "Zr", "Zr", "Zr", "Zr", "Zr", "Zr", "Zr", "Zr", "Zr", "Zr", "Cu", "Cu", "Cu", "Cu", "Cu", "Cu", "Cu", "Cu", "Cu"], "cartesian_positions_angstrom": [[2.08, 6.826, -18.267], [-7.964, 5.259, -18.156], [-1.106, 7.296, -17.989], [-10.91, 5.948, -18.09], [-4.37, 7.628, -17.964], [1.667, 3.666, -17.792], [-4.956, 4.678, -17.679], [-1.634, 4.254, -17.602], [-7.34, 8.516, -17.496], [0.483, 5.766, -16.412], [-0.178, 2.037, -16.42], [-2.665, 8.478, -16.155], [-6.689, 6.25, -15.82], [-4.979, 9.954, -15.577], [-3.357, 4.965, -15.555], [-9.593, 7.354, -15.525], [-8.521, 10.773, -15.343], [-2.532, 2.39, -15.026], [0.424, 3.87, -14.544], [-1.336, 6.445, -14.546], [-7.087, 8.406, -14.54], [-4.499, 7.237, -14.323], [-5.544, 4.058, -14.175], [-10.158, 5.622, -13.441], [1.665, 6.035, -13.304], [-9.487, 8.538, -13.008], [-1.559, 4.127, -12.651], [-7.946, 4.251, -12.6], [-3.748, 5.174, -12.35], [-0.161, 1.587, -12.225], [-2.061, 7.92, -12.172], [-5.922, 8.299, -12.104], [-7.778, 10.034, -11.871], [0.712, 4.219, -11.858], [-10.086, 7.163, -10.18], [-8.111, 5.598, -10.231], [-1.996, 1.52, -10.105], [-6.074, 7.03, -10.003], [0.032, 5.611, -10.058], [-1.952, 7.092, -9.894], [-3.987, 5.742, -9.968], [-8.048, 11.383, -9.739], [-10.085, 8.452, -8.064], [-6.015, 8.475, -8.03], [-1.961, 2.822, -8.033], [-1.996, 8.574, -7.978], [-8.05, 4.267, -8.095], [-3.978, 4.251, -8.018], [0.006, 4.264, -7.987], [-8.048, 9.835, -7.928], [-8.019, 5.671, -6.015], [-6.015, 7.088, -6.015], [-4.01, 5.671, -6.015], [-2.005, 7.088, -6.015], [0.0, 0.0, -6.015], [-10.024, 7.088, -6.015], [0.0, 5.671, -6.015], [-2.005, 1.418, -6.015], [-6.015, 8.506, -4.01], [-8.019, 4.253, -4.01], [-6.015, 2.835, -4.01], [-4.01, 4.253, -4.01], [2.005, 2.835, -4.01], [-8.019, 9.924, -4.01], [-2.005, 2.835, -4.01], [0.0, 4.253, -4.01], [-8.019, 5.671, -2.005], [-6.015, 7.088, -2.005], [-4.01, 5.671, -2.005], [-2.005, 7.088, -2.005], [-12.029, 5.671, -2.005], [-10.024, 7.088, -2.005], [0.0, 5.671, -2.005], [-2.005, 1.418, -2.005], [-6.015, 8.506, 0.0], [-8.019, 4.253, 0.0], [-6.015, 2.835, 0.0], [-4.01, 4.253, 0.0], [2.005, 2.835, 0.0], [-8.019, 9.924, 0.0], [-2.005, 2.835, 0.0], [0.0, 4.253, 0.0], [-8.019, 5.671, 2.005], [-6.015, 7.088, 2.005], [-4.01, 5.671, 2.005], [-2.005, 7.088, 2.005], [0.0, 0.0, 2.005], [-10.024, 7.088, 2.005], [0.0, 5.671, 2.005], [-2.005, 1.418, 2.005], [-6.015, 8.506, 4.01], [-8.019, 4.253, 4.01], [-6.015, 2.835, 4.01], [-4.01, 4.253, 4.01], [-10.024, 8.506, 4.01], [-8.019, 9.924, 4.01], [-2.005, 2.835, 4.01], [0.0, 4.253, 4.01], [-8.019, 5.671, 6.015], [-6.015, 7.088, 6.015], [-4.01, 5.671, 6.015], [-2.005, 7.088, 6.015], [0.0, 0.0, 6.015], [-10.024, 7.088, 6.015], [0.0, 5.671, 6.015], [-2.005, 1.418, 6.015], [-8.021, 9.851, 7.909], [-4.019, 4.282, 8.042], [-0.023, 4.304, 8.064], [-8.008, 4.297, 8.081], [-5.968, 8.496, 8.008], [-2.012, 8.52, 7.998], [-2.003, 2.83, 8.037], [-10.085, 8.47, 8.059], [-8.007, 11.347, 9.78], [-4.069, 5.873, 9.922], [-0.398, 5.448, 10.26], [-2.078, 7.279, 10.155], [-6.273, 7.245, 10.158], [-1.913, 1.444, 10.125], [-10.072, 7.228, 10.244], [-7.522, 4.946, 10.46], [2.043, 4.266, 11.24], [-6.257, 9.764, 11.284], [-1.136, 3.449, 11.585], [-4.113, 4.13, 11.765], [-2.487, 8.906, 12.45], [0.142, 1.206, 12.383], [-8.467, 6.785, 12.428], [-3.177, 1.7, 12.499], [-2.176, 5.709, 12.681], [-5.329, 6.45, 12.647], [-8.219, 9.653, 13.116], [0.348, 4.643, 13.317], [-4.873, 9.219, 13.474], [-4.283, 4.135, 14.612], [-10.462, 5.418, 14.753], [-10.1, 8.372, 14.68], [-1.362, 3.129, 14.773], [2.454, 5.813, 14.748], [-6.852, 8.04, 14.903], [-7.234, 5.109, 14.98], [-3.565, 7.355, 15.047], [-0.54, 6.604, 15.125], [0.261, 1.682, 16.63], [-8.339, 9.734, 16.598], [-8.829, 6.788, 16.672], [-3.068, 2.531, 16.771], [0.594, 4.42, 16.387], [-1.867, 8.839, 16.645], [-2.531, 5.143, 16.486], [-5.016, 9.295, 16.662], [-5.272, 5.886, 16.633], [-10.575, 5.395, 18.222], [-6.825, 7.913, 18.237], [-7.335, 4.836, 18.364], [2.29, 6.066, 18.175], [-10.022, 8.621, 18.329], [-0.764, 6.684, 18.352], [-1.084, 3.578, 18.368], [-3.729, 7.362, 18.397], [-4.197, 4.232, 18.499], [0.215, 1.634, 20.452], [-8.245, 9.897, 20.532], [-8.721, 6.699, 20.381], [-2.936, 2.214, 20.518], [0.733, 4.791, 20.55], [-2.098, 8.69, 20.638], [-2.346, 5.461, 20.644], [-5.248, 9.244, 20.516], [-5.567, 6.12, 20.573], [-1.201, 3.388, 22.205], [2.606, 6.401, 22.314], [-9.846, 8.311, 22.214], [-4.143, 4.03, 22.324], [-0.724, 7.072, 22.412], [-7.61, 5.026, 22.221], [-3.782, 7.27, 22.209], [-10.36, 5.734, 22.394], [-7.137, 7.686, 22.321]]}}, {"contact_face": "(001)", "contact_strains_percent": [1.8, -4.1], "area_angstrom2": 90.9, "formula": "As55Cu18Ga53Zr46", "electron_barrier_eV": 0.29, "hole_barrier_eV": 0.94, "interface_energy_J_per_m2": -0.44, "rough_electron_barriers_at_the_semiconductors_upper_and_lower_faces_from_the_field_in_its_middle_eV": [0.57, 0.0], "depth_of_the_deepest_atom_whose_bonding_differs_from_the_bulks_angstrom": 4.1, "k_mesh": [4, 4, 1], "largest_force_eV_per_angstrom": 0.057, "relaxation_settled": true, "thickest_mixed_layer_angstrom": 3.2, "contact_atoms": 64, "contact_atoms_over_3.6_angstrom_from_the_semiconductors": 31, "structure_from_the_learned_potential": {"lattice_angstrom": [[8.019, 5.671, 0.0], [-8.019, 5.671, 0.0], [-0.251, -0.19, 40.242]], "species": ["Cu", "Cu", "Cu", "Cu", "Cu", "Cu", "Cu", "Cu", "Cu", "Zr", "Zr", "Zr", "Zr", "Zr", "Zr", "Zr", "Zr", "Zr", "As", "Ga", "As", "Ga", "As", "As", "Ga", "Ga", "Zr", "Zr", "Ga", "Ga", "Ga", "As", "As", "As", "As", "Ga", "As", "As", "As", "As", "Ga", "Ga", "Ga", "Ga", "Ga", "Ga", "Ga", "Ga", "As", "As", "As", "As", "Ga", "As", "Ga", "As", "Ga", "As", "Ga", "As", "Ga", "As", "Ga", "As", "Ga", "As", "Ga", "As", "Ga", "As", "Ga", "As", "Ga", "As", "Ga", "As", "Ga", "As", "Ga", "As", "Ga", "As", "Ga", "As", "Ga", "As", "Ga", "As", "Ga", "As", "Ga", "As", "Ga", "As", "Ga", "As", "Ga", "As", "Ga", "As", "Ga", "As", "Ga", "As", "Ga", "As", "Ga", "As", "As", "As", "Ga", "As", "Ga", "Ga", "As", "Ga", "Ga", "Ga", "As", "Zr", "As", "Ga", "As", "Ga", "Zr", "Ga", "Zr", "Zr", "As", "Zr", "Zr", "Zr", "Zr", "As", "As", "As", "Zr", "Zr", "Zr", "Zr", "Zr", "Zr", "Zr", "Zr", "Zr", "Cu", "Cu", "Cu", "Cu", "Cu", "Cu", "Cu", "Cu", "Cu", "Zr", "Zr", "Zr", "Zr", "Zr", "Zr", "Zr", "Zr", "Zr", "Zr", "Zr", "Zr", "Zr", "Zr", "Zr", "Zr", "Zr", "Zr"], "cartesian_positions_angstrom": [[1.361, 6.339, -18.165], [6.066, 6.963, -18.118], [-0.34, 3.752, -18.124], [4.098, 4.303, -18.072], [2.275, 1.946, -18.064], [-1.526, 8.294, -18.059], [3.057, 8.872, -18.078], [0.362, 10.88, -18.044], [-3.18, 5.911, -18.024], [3.736, 6.649, -16.588], [-2.623, 3.565, -16.522], [1.775, 4.121, -16.374], [0.861, 8.539, -16.351], [-5.398, 5.395, -16.319], [-0.866, 6.107, -16.29], [-3.623, 7.944, -16.189], [6.283, 4.837, -16.228], [-0.002, 1.655, -16.181], [1.762, 6.361, -14.759], [-3.185, 5.421, -14.609], [-1.386, 8.281, -14.631], [-0.651, 4.025, -14.54], [2.169, 1.958, -14.488], [5.71, 7.226, -14.491], [3.983, 4.72, -14.487], [0.647, 10.586, -14.401], [3.24, 8.684, -14.25], [0.198, 7.028, -12.824], [2.07, 2.757, -12.123], [-2.062, 2.739, -12.092], [-1.99, 8.697, -12.079], [0.026, 4.182, -12.11], [-3.845, 4.444, -12.084], [3.976, 4.288, -12.075], [0.102, 10.051, -12.002], [2.125, 8.656, -11.77], [-1.973, 7.131, -10.102], [-6.0, 7.097, -10.063], [6.005, 7.065, -10.058], [1.981, 7.028, -9.958], [4.021, 5.656, -10.036], [-3.992, 5.722, -9.995], [-0.059, 5.595, -9.99], [0.021, 11.37, -9.963], [-2.024, 2.808, -8.028], [2.033, 2.82, -8.024], [-1.985, 8.505, -8.008], [1.989, 8.522, -7.975], [4.024, 4.243, -8.04], [-4.006, 4.248, -8.04], [-0.0, 9.927, -8.013], [-0.005, 4.204, -8.009], [-4.01, 5.671, -6.015], [2.005, 7.088, -6.015], [0.0, 0.0, -6.015], [-2.005, 7.088, -6.015], [0.0, 5.671, -6.015], [-2.005, 1.418, -6.015], [4.01, 5.671, -6.015], [2.005, 1.418, -6.015], [-2.005, 8.506, -4.01], [-4.01, 4.253, -4.01], [2.005, 2.835, -4.01], [0.0, 9.924, -4.01], [2.005, 8.506, -4.01], [0.0, 4.253, -4.01], [-2.005, 2.835, -4.01], [4.01, 4.253, -4.01], [-8.019, 5.671, -2.005], [-2.005, 7.088, -2.005], [4.01, 5.671, -2.005], [2.005, 1.418, -2.005], [-4.01, 5.671, -2.005], [2.005, 7.088, -2.005], [0.0, 5.671, -2.005], [6.015, 7.088, -2.005], [2.005, 2.835, 0.0], [0.0, 9.924, 0.0], [-2.005, 2.835, 0.0], [4.01, 4.253, 0.0], [-2.005, 8.506, 0.0], [-4.01, 4.253, 0.0], [2.005, 8.506, 0.0], [0.0, 4.253, 0.0], [4.01, 5.671, 2.005], [-6.015, 7.088, 2.005], [0.0, 5.671, 2.005], [-2.005, 1.418, 2.005], [0.0, 0.0, 2.005], [-2.005, 7.088, 2.005], [-4.01, 5.671, 2.005], [2.005, 7.088, 2.005], [-2.005, 2.835, 4.01], [4.01, 4.253, 4.01], [2.005, 8.506, 4.01], [0.0, 4.253, 4.01], [2.005, 2.835, 4.01], [0.0, 9.924, 4.01], [-2.005, 8.506, 4.01], [-4.01, 4.253, 4.01], [0.0, 5.671, 6.015], [-2.005, 1.418, 6.015], [-4.01, 5.671, 6.015], [2.005, 7.088, 6.015], [4.01, 5.671, 6.015], [-6.015, 7.088, 6.015], [0.0, 0.0, 6.015], [-2.005, 7.088, 6.015], [0.017, 4.382, 7.947], [-0.123, 9.879, 8.051], [-1.992, 3.019, 7.901], [4.034, 4.139, 8.057], [1.97, 2.796, 7.938], [1.966, 8.548, 8.021], [-4.033, 4.366, 8.173], [-2.003, 8.196, 8.18], [-0.657, 6.57, 9.914], [-3.386, 6.336, 9.922], [-6.234, 7.107, 10.041], [1.261, 4.248, 10.33], [1.835, 7.334, 10.217], [-0.202, 10.731, 10.366], [-1.451, 2.984, 10.368], [4.197, 4.474, 10.496], [-4.209, 3.708, 11.16], [5.379, 6.81, 11.415], [-4.522, 7.834, 12.146], [-1.021, 4.993, 12.267], [-1.826, 7.482, 12.429], [0.097, 1.487, 12.31], [2.974, 6.117, 12.438], [0.717, 8.623, 12.422], [-1.999, 10.164, 12.578], [-5.718, 5.297, 12.946], [1.416, 3.869, 13.12], [-2.762, 3.257, 13.408], [-3.307, 5.704, 14.524], [2.855, 8.694, 14.672], [5.525, 6.611, 14.774], [3.683, 4.181, 14.864], [0.965, 6.138, 14.809], [0.236, 10.63, 14.856], [-6.004, 7.362, 14.926], [-1.528, 8.206, 15.013], [-0.621, 3.485, 15.034], [0.837, 8.363, 16.503], [-5.375, 5.099, 16.526], [-3.748, 7.604, 16.597], [3.169, 6.52, 16.448], [-3.044, 3.493, 16.458], [-1.283, 5.812, 16.482], [6.049, 4.69, 16.671], [-0.321, 1.328, 16.672], [1.537, 4.063, 16.672], [0.27, 10.51, 18.256], [1.984, 1.738, 18.207], [3.794, 4.297, 18.203], [2.885, 8.651, 18.308], [-3.338, 5.5, 18.29], [-1.538, 8.031, 18.308], [5.502, 6.874, 18.229], [-0.719, 3.68, 18.319], [1.043, 6.203, 18.305], [0.598, 8.394, 20.54], [-5.589, 5.211, 20.476], [-3.839, 7.739, 20.389], [3.36, 6.455, 20.446], [-2.921, 3.311, 20.502], [-1.169, 5.839, 20.561], [5.989, 4.608, 20.428], [-0.171, 1.437, 20.395], [1.594, 3.957, 20.412]]}, "structure_relaxed_in_r2scan": {"lattice_angstrom": [[8.019, 5.671, 0.0], [-8.019, 5.671, 0.0], [-0.249, -0.214, 40.306]], "species": ["Cu", "Cu", "Cu", "Cu", "Cu", "Cu", "Cu", "Cu", "Cu", "Zr", "Zr", "Zr", "Zr", "Zr", "Zr", "Zr", "Zr", "Zr", "As", "Ga", "As", "Ga", "As", "As", "Ga", "Ga", "Zr", "Zr", "Ga", "Ga", "Ga", "As", "As", "As", "As", "Ga", "As", "As", "As", "As", "Ga", "Ga", "Ga", "Ga", "Ga", "Ga", "Ga", "Ga", "As", "As", "As", "As", "Ga", "As", "Ga", "As", "Ga", "As", "Ga", "As", "Ga", "As", "Ga", "As", "Ga", "As", "Ga", "As", "Ga", "As", "Ga", "As", "Ga", "As", "Ga", "As", "Ga", "As", "Ga", "As", "Ga", "As", "Ga", "As", "Ga", "As", "Ga", "As", "Ga", "As", "Ga", "As", "Ga", "As", "Ga", "As", "Ga", "As", "Ga", "As", "Ga", "As", "Ga", "As", "Ga", "As", "Ga", "As", "As", "As", "Ga", "As", "Ga", "Ga", "As", "Ga", "Ga", "Ga", "As", "Zr", "As", "Ga", "As", "Ga", "Zr", "Ga", "Zr", "Zr", "As", "Zr", "Zr", "Zr", "Zr", "As", "As", "As", "Zr", "Zr", "Zr", "Zr", "Zr", "Zr", "Zr", "Zr", "Zr", "Cu", "Cu", "Cu", "Cu", "Cu", "Cu", "Cu", "Cu", "Cu", "Zr", "Zr", "Zr", "Zr", "Zr", "Zr", "Zr", "Zr", "Zr", "Zr", "Zr", "Zr", "Zr", "Zr", "Zr", "Zr", "Zr", "Zr"], "cartesian_positions_angstrom": [[1.372, 6.33, -18.157], [6.089, 6.911, -18.105], [-0.3, 3.733, -18.158], [4.142, 4.323, -18.105], [2.262, 1.971, -18.126], [-1.54, 8.382, -18.082], [3.01, 8.949, -17.954], [0.301, 10.834, -18.063], [-3.23, 5.907, -18.027], [3.768, 6.666, -16.646], [-2.609, 3.606, -16.533], [1.79, 4.099, -16.426], [0.786, 8.563, -16.32], [-5.47, 5.475, -16.323], [-0.869, 6.127, -16.306], [-3.629, 7.98, -16.218], [6.254, 4.832, -16.163], [-0.043, 1.654, -16.173], [1.761, 6.369, -14.874], [-3.199, 5.49, -14.628], [-1.468, 8.228, -14.594], [-0.538, 4.091, -14.556], [2.165, 1.978, -14.507], [5.723, 7.285, -14.502], [3.932, 4.72, -14.508], [0.684, 10.562, -14.333], [3.243, 8.689, -14.313], [0.232, 7.032, -12.932], [2.062, 2.749, -12.137], [-2.097, 2.732, -12.114], [-1.968, 8.69, -12.055], [0.018, 4.184, -12.087], [-3.866, 4.447, -12.095], [3.984, 4.282, -12.083], [0.108, 10.055, -11.963], [2.137, 8.632, -11.801], [-1.982, 7.118, -10.084], [-5.996, 7.107, -10.05], [6.004, 7.082, -10.043], [1.999, 7.043, -9.957], [4.022, 5.657, -10.042], [-4.0, 5.704, -10.003], [-0.043, 5.614, -9.994], [0.018, 11.396, -9.949], [-2.023, 2.822, -8.029], [2.033, 2.829, -8.03], [-1.985, 8.501, -8.022], [1.997, 8.514, -7.986], [4.028, 4.248, -8.034], [-4.008, 4.255, -8.027], [0.003, 9.927, -8.005], [-0.001, 4.219, -8.007], [-4.01, 5.671, -6.015], [2.005, 7.088, -6.015], [0.0, 0.0, -6.015], [-2.005, 7.088, -6.015], [0.0, 5.671, -6.015], [-2.005, 1.418, -6.015], [4.01, 5.671, -6.015], [2.005, 1.418, -6.015], [-2.005, 8.506, -4.01], [-4.01, 4.253, -4.01], [2.005, 2.835, -4.01], [0.0, 9.924, -4.01], [2.005, 8.506, -4.01], [0.0, 4.253, -4.01], [-2.005, 2.835, -4.01], [4.01, 4.253, -4.01], [-8.019, 5.671, -2.005], [-2.005, 7.088, -2.005], [4.01, 5.671, -2.005], [2.005, 1.418, -2.005], [-4.01, 5.671, -2.005], [2.005, 7.088, -2.005], [0.0, 5.671, -2.005], [6.015, 7.088, -2.005], [2.005, 2.835, 0.0], [0.0, 9.924, 0.0], [-2.005, 2.835, 0.0], [4.01, 4.253, 0.0], [-2.005, 8.506, 0.0], [-4.01, 4.253, 0.0], [2.005, 8.506, 0.0], [0.0, 4.253, 0.0], [4.01, 5.671, 2.005], [-6.015, 7.088, 2.005], [0.0, 5.671, 2.005], [-2.005, 1.418, 2.005], [0.0, 0.0, 2.005], [-2.005, 7.088, 2.005], [-4.01, 5.671, 2.005], [2.005, 7.088, 2.005], [-2.005, 2.835, 4.01], [4.01, 4.253, 4.01], [2.005, 8.506, 4.01], [0.0, 4.253, 4.01], [2.005, 2.835, 4.01], [0.0, 9.924, 4.01], [-2.005, 8.506, 4.01], [-4.01, 4.253, 4.01], [0.0, 5.671, 6.015], [-2.005, 1.418, 6.015], [-4.01, 5.671, 6.015], [2.005, 7.088, 6.015], [4.01, 5.671, 6.015], [-6.015, 7.088, 6.015], [0.0, 0.0, 6.015], [-2.005, 7.088, 6.015], [0.012, 4.347, 7.906], [-0.073, 9.9, 8.008], [-1.99, 3.009, 7.951], [4.091, 4.113, 8.03], [1.992, 2.822, 7.928], [1.967, 8.532, 8.034], [-4.046, 4.365, 8.14], [-1.918, 8.208, 8.219], [-0.743, 6.646, 9.98], [-3.644, 6.2, 9.978], [-6.298, 7.124, 10.021], [1.157, 4.278, 10.32], [1.798, 7.287, 10.198], [0.04, 10.645, 10.351], [-1.544, 3.002, 10.454], [4.082, 4.476, 10.456], [-4.26, 3.552, 11.256], [5.373, 6.791, 11.484], [-4.573, 7.873, 12.131], [-0.973, 5.02, 12.327], [-1.91, 7.458, 12.439], [0.093, 1.463, 12.301], [2.895, 6.077, 12.421], [0.684, 8.655, 12.422], [-2.035, 10.12, 12.544], [-5.742, 5.295, 12.959], [1.389, 3.843, 13.161], [-2.754, 3.32, 13.496], [-3.34, 5.742, 14.535], [2.818, 8.706, 14.673], [5.498, 6.57, 14.734], [3.68, 4.154, 14.859], [0.957, 6.121, 14.853], [0.207, 10.626, 14.857], [-6.034, 7.349, 14.93], [-1.55, 8.228, 14.993], [-0.616, 3.428, 15.081], [0.806, 8.35, 16.516], [-5.393, 5.083, 16.545], [-3.725, 7.584, 16.649], [3.193, 6.512, 16.419], [-3.059, 3.451, 16.46], [-1.306, 5.815, 16.475], [6.052, 4.677, 16.737], [-0.324, 1.281, 16.726], [1.544, 4.062, 16.692], [0.282, 10.479, 18.307], [1.994, 1.716, 18.231], [3.786, 4.296, 18.224], [2.888, 8.621, 18.316], [-3.316, 5.433, 18.335], [-1.54, 7.989, 18.338], [5.509, 6.888, 18.241], [-0.709, 3.675, 18.357], [1.037, 6.2, 18.339], [0.628, 8.348, 20.588], [-5.57, 5.169, 20.507], [-3.833, 7.727, 20.395], [3.352, 6.466, 20.458], [-2.913, 3.275, 20.566], [-1.178, 5.822, 20.626], [5.974, 4.603, 20.415], [-0.168, 1.404, 20.419], [1.604, 3.961, 20.421]]}}], "notes_on_the_results": {"notes": ["at electron barriers under 0.23 eV the Fermi level is inside r²SCAN's own conduction band, whose electrons may hold the barrier up", "in all of its cells the two crystals have mixed, so the interface isn't abrupt: the barrier there is that of the mixed layer found, and not of the contact's own crystal and face, and the interface energy includes the heat of that reaction, as far as this thin cell and short search let it go", "the search could add or remove atoms at the chemical potentials given, as if from a reservoir, and the interface energy includes what that gained; had the two crystals been their only source, with pure elements left over, the same cells would give −0.38 J/m², or less if those elements reacted in turn", "the calculated gap is 0.2 to 0.4 eV narrower than the measured one"]}, "run_times": ["structure search with the learned potential PET-MAD, 5 runs (172 to 232 atoms): 658 to 1,469 s each on 16 vCPUs (AMD EPYC).", "r²SCAN relaxation in our DFT code, 3 runs (180 to 230 atoms): 193 to 583 s each on 60 vCPUs (AMD EPYC, Intel Xeon).", "r²SCAN single point in our DFT code (183 atoms): 1,385 s on 60 vCPUs (Intel Xeon).", "r²SCAN single point in our DFT code, 3 runs (172 to 230 atoms): 219 to 329 s each on 60 vCPUs (AMD EPYC, Intel Xeon).", "r²SCAN relaxation in our DFT code (172 atoms): 592 s on 16 vCPUs (Intel Xeon)."]}